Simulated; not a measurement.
{"formula": "NiTeSe2", "space_group": "R-3m", "property": "magnetocrystalline anisotropy and orbital moments", "method": {"name": "r²SCAN with spin–orbit coupling, in the projected form, by second variation, summed by tetrahedra", "program": "dft", "known_error": "On 20 ferromagnetic metals in our tests, given their measured structures and orders, it had the measured easy direction for 16 and the anisotropy constant within a factor of two for 10, but another order can reverse its sign. r²SCAN has no unique form for spins that can tilt. On 60 random magnets with small cells, in the DFT code but with smearing, older PAW data and coarser k-meshes, the spin–orbit part in its multicollinear form, which we trust less, differed from the projected form's by a median of 21%, and had the other sign for 6. In the projected form, second variation came within 10% of self-consistent runs for 56 of the 58 of those that had both."}, "notes": ["The anisotropy is for 0 K, and includes the dipolar energy. We haven't tested the orbital moments against measurements.", "The remaining notes are on the crystal's structure and ground state.", "Without a U, r²SCAN can turn an insulating sulfide or selenide with moments into a metal, as r²SCAN did GaV₄S₈ in our tests, though most such metals had no gap in HSE06 either.", "r²SCAN can give a metal moments that are too large, or that the real one lacks, and can choose the wrong order."], "caution": "Some of these results are doubtful; see the notes after them.", "structure": {"cell": {"a": 3.598, "c": 24.223}, "sites": [["Ni", "3a", 0, 0, 0], ["Te", "3b", 0, 0, 0.5], ["Se", "6c", 0, 0, 0.3854]], "relaxed_in": "r²SCAN", "starting_structure": "a calculated one from the Alexandria database"}, "values": {"anisotropy_constant_MJ_per_m3": -0.0021, "anisotropy_energy_meV_per_magnetic_atom": -0.0012, "easy_plane_at_right_angles_to": "c", "direction_is_clear_of_the_k_point_error": false, "orbital_moments_μB": {"spins along c": {"Ni": 0.045}, "spins along a": {"Ni": 0.049}}}, "ground_state": {"method": "r²SCAN", "program": "dft", "energy_above_hull_meV_per_atom": 87, "magnetic_order": "antiferromagnetic"}, "notes_on_the_results": {"notes": ["In the calculated order, spins are parallel out to 7.20 Å, and opposed in all of the Ni–Ni pairs at 8.34 Å and in all at 9.08 Å. The real crystal's pattern can be another.", "Spin–orbit coupling is added to the collinear state by second variation. In r²SCAN the spin moments within atomic spheres are Ni ±0.75 μB.", "The spins come out lying in the plane at right angles to c. Along c they cost 0.0012 meV per magnetic atom more, so K = −0.002 MJ/m³, to within about 0.062 from the k-points and how they are summed. K is too near its error, so which direction is easier isn't settled.", "In meV per magnetic atom, the energy along a less that along c is made of −0.0025 from spin–orbit coupling in second variation with smearing, +0.0062 from removing the smearing and −0.0049 from the dipolar fields between the atoms (without a sample's shape). Half the change in each element's spin–orbit energy is Ni +0.0679, Te +0.1423, Se −0.2122. That splits what two elements cause together equally between them, and would add up to the first part if second order were exact. The shares leave out what removing the smearing adds, so they are at best a rough guide to which element causes the anisotropy.", "Orbital moments are means over a site's atoms, projected on orthogonalised (Löwdin) atomic orbitals, in second variation, and positive where parallel to the atom's spin.", "The elements' parts nearly cancel, so second variation may be far off a self-consistent result.", "The dipolar part is summed over the spin density of the run without spin–orbit coupling. It leaves out each atom's field on itself, taking an atom to be all the points that lie nearest to it.", "In its projected form, r²SCAN sees the spin density only along the direction that is being tested, so a tilt of the spins away from that direction has no exchange field.", "The finest k-mesh has 2,048 points. The directions' energies are summed on it by tetrahedra, which have no smearing but converge more slowly with the k-mesh. The density, the spin and orbital moments and the elements' shares have a Gaussian smearing of 0.1 eV. The PAW data and the cutoff, of 528 eV, are the defaults of the DFT code.", "The remaining notes are on the crystal's structure and ground state.", "The Ni ions lie on a symmetry axis and, by a rough count from the net moment, may have their d level partly filled. Uniform strains that split it led to no clearly lower state, but no run started from a Jahn–Teller distortion that alternates from ion to ion. So r²SCAN could have missed a gap that needs such a distortion, or an order of the orbitals or charges."]}, "run_times": {"this_property": ["r²SCAN single point (8 atoms, 256 k-points, spin-polarised): 13 s on 4 vCPUs (Intel Xeon).", "NumPy and SciPy, dipolar sum over the spin density: 3 s on 4 vCPUs (Intel Xeon).", "r²SCAN single point with force-theorem magnetic anisotropy, continued from the converged state, 2 runs (8 atoms, 256 k-points, spin-polarised): 50 s and 2.3 min (2,048-point k-mesh for the non-self-consistent bands) on 4 vCPUs (Intel Xeon).", "Together these used 14 vCPU-minutes."]}}